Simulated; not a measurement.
{"formula": "Sc2Ti2O7", "space_group": "C2/m", "property": "refractive index and optical absorption", "method": {"name": "r²SCAN by independent particles, moved to HSE06's gap, without excitons, local fields, phonons or spin–orbit coupling", "program": "dft", "known_error": "In our tests on 54 crystals with direct gaps over 1.2 eV, it missed the refractive index measured below the gap by 3% on average, while Abbe numbers were about a quarter too high, and absorption near the edge was often only half the measured."}, "notes": ["The onsets share the error of HSE06's gap. In our tests on 35 oxides of early transition metals to which it gave over 4 eV, HSE06's gap was always wider than the measured one, mostly an edge of absorption, by 1.0 eV on average.", "Coordinates of k are in the reciprocal axes of the conventional cell.", "The remaining notes are on the crystal's structure and ground state.", "In a wide-gap oxide of Ti, V, Nb, Ta, Mo or W, the gap in r²SCAN is typically 0 to 15% below the measured edge of absorption, by our tests."], "structure": {"cell": {"a": 6.365, "b": 8.891, "c": 5.171, "beta": 100.38}, "sites": [["Sc", "4g", 0, 0.3126, 0], ["Ti", "4i", 0.2541, 0, 0.395], ["O", "2c", 0, 0, 0.5], ["O", "4i", 0.4318, 0, 0.7314], ["O", "8j", 0.2288, 0.1724, 0.1996]], "relaxed_in": "r²SCAN", "starting_structure": "a calculated one from the Materials Project"}, "values": {"refractive_index_at_long_wavelengths": 1.99, "electronic_permittivity": 3.96, "refractive_index_at_589_nm": 2.04, "refractive_index_at_589_nm_by_polarisation": {"at 27° from c": 2.0, "along b": 2.03, "at 16° from a": 2.08}, "birefringence_at_long_wavelengths": 0.064, "birefringence_at_589_nm": 0.071, "abbe_number": 31, "onset_of_direct_absorption_at_1_per_μm_eV": 5.58, "onset_above_band_gap_eV": 0.14, "onset_of_direct_absorption_at_10_per_μm_eV": 5.62, "direct_absorption_at_589_nm_per_μm": 0, "efficiency_of_an_ideal_solar_cell_0.5_μm_thick_by_direct_absorption_percent": 0.0}, "ground_state": {"method": "r²SCAN", "program": "dft", "energy_above_hull_meV_per_atom": 10, "magnetic_order": "none"}, "notes_on_the_results": {"notes": ["Every transition is moved up by 1.23 eV, which makes the least direct gap 5.57 eV, as in HSE06. The band gap in HSE06 is 5.44 eV, and without phonons nothing is absorbed between the two.", "The transition across r²SCAN's least direct gap, at the zone-boundary point k = (0, 1, 0.5), is weak: its Kane energy 2|p|²/m is 0.13 eV, as a mean over polarisations. The first transition at that point whose mean Kane energy is 1 eV or more lies 0.04 eV higher. But absorption is strong just above that gap, so the transition across the least direct gap doesn't describe the edge.", "The polarisations' onsets lie close together: their spread, from where one reaches 1 per μm to where all do, is 0.02 eV.", "Up to 13 eV, the mean ε₂, smoothed, has peaks of 5.0 at 5.9 eV, 5.9 at 8.5 eV and 5.9 at 10.1 eV."]}, "run_times": {"this_property": ["HSE06 single point with band energies (11 atoms, 36 k-points, bands at 7 k-points): 61 s on 16 vCPUs (AMD EPYC).", "r²SCAN single point with independent-particle optics, 2 runs (11 atoms, 128 k-points): 11 s (1 k-point for the optics, 40 empty bands) and 2.7 min (53 empty bands) on 4 vCPUs (AMD EPYC).", "Together these used 28 vCPU-minutes."]}}